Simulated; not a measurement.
{"material": "amorphous SiO₂/largely crystalline HfO₂ with an oxide layer of 75% Tc and 25% Ge", "family": "dipole layers between amorphous silica and largely crystalline hafnia", "design": {"dopant": "Ge", "codopant": "Tc", "share": 75}, "added_cations_1e14_per_cm2": {"Ge": 1.81, "Tc": 5.44}, "method": "Learned potentials made this structure. NEP89 quenched the two films, and PET-MAD relaxed them, and then, with every mass set to 25 u, melted the middle of the stack at 5000 K, held it at 3200 K for 4.5 ps, cooled it to 1400 K in 9 ps and then to 100 K, and relaxed it. r²SCAN at 500 eV (PAW, Γ point, dipole correction) then relaxed it for up to 12 steps, towards 0.12 eV/Å. Atoms tagged 0 stayed where the potentials put them, and those tagged 2 moved as one body. The undoped stacks' and crystalline oxides' values were calculated beforehand in the DFT code, with the same PAW files. A threshold shift is the vacuum step of a blank, which is the same stack with a layer of HfO₂, less this stack's. In trials with Tc alone, no chain of bonds joined the silica to the hafnia in 8 of 11 cells. The shift of such a cell is that of two separate faces with the oxide between them, and not of a bonded gate stack.", "check_against_measurements": "This method missed its check: for six elements, differences between mean shifts were 0.32 V off, where 0.25 was allowed and predicting no change gives 0.44. That supports a large change's direction, and not its size. The other quantities are unchecked. No measured shift was compared for Ge. No measured shift was compared for Tc.", "limits": "There is no silicon channel, gate metal or fixed charge, and the layer was put at the interface by hand. The potentials have no explicit long-range electrostatics. PET-MAD's energies favour large dipoles more than r²SCAN's do, so it probably exaggerates differences between layers. The slab's free faces can set its gap. The melt's height is fixed by an assumed volume for each oxide, which the added thickness mostly repeats.", "note": "This is one small glass. Its step scatters from glass to glass by 0.6 to 1.2 V, depending on the layer, so only the mean of many is a prediction. A state's shares are as the DFT code divides it among the atoms, and another division would give other shares.", "zero_of_the_shifts": "The blank only adds HfO₂ to HfO₂, which should shift nothing, yet its vacuum step lies 0.26 ± 0.05 V from that of the stack with no layer, for an unknown cause. So the zero of these shifts is unsure by about that much, and those from the blank were mostly more negative than the measured ones.", "r2SCAN": {"vacuum_step_hafnia_less_silica_eV": -3.2, "slab_gap_eV": 1.005, "highest_filled_state_shares": {"O": 0.96, "Si": 0.04, "Hf": 0.0, "Ge": 0.0, "Tc": 0.0}, "lowest_empty_state_shares": {"O": 0.47, "Si": 0.0, "Hf": 0.03, "Ge": 0.0, "Tc": 0.5}, "threshold_shift_V": 1.56, "largest_force_left_eV_per_angstrom": 0.1, "dopants": {"Ge": {"effective_coordination_number": 4.35, "oxygen_bond_angstrom": 1.8, "share_of_its_oxygens_on_Si": 0.0, "share_of_its_oxygens_on_Hf": 1.0}, "Tc": {"effective_coordination_number": 3.95, "oxygen_bond_angstrom": 1.718, "share_of_its_oxygens_on_Si": 0.0, "share_of_its_oxygens_on_Hf": 0.48}}, "Si_O_Si_bridges": 48, "oxygens_on_one_Si": 0, "O_O_bonds": 0}, "HSE06_on_that_structure": {"vacuum_step_hafnia_less_silica_eV": -3.28, "slab_gap_eV": 2.112}, "structure_from_the_learned_potentials": {"cell_angstrom": [10.5, 10.5, 32.0], "elements": "O O Si O Si O Si O O O O Si O Si O O Si O O O O O O Si O O O O Si O O O Si Si Si O O Si O O Si O Si O O Si Si O O Si O Si Si O Si Si O O O O O O O O O O O Si O O Si Si O O Hf Hf O O O Hf Hf O O O O Hf Hf O Hf O Hf Hf O O O O O O O Hf Hf O O O O O O O O O Hf Hf O O O Hf Hf O O Hf O Hf O O O O Hf O Hf Hf O Hf Hf O O O O O Hf O Hf O O O O Ge O O O O O O O Tc O O O O Tc O O Tc O O Tc O Tc O O Tc O O O O O O Ge", "tags": "000011001110110101010000001100001000010110110011101011110100011001001010111221221112122122212111212211112111122112121222212221112221122212121221111111111111111111111111111111111", "positions_angstrom": [[2.664, 7.051, 7.673], [5.564, 3.476, 8.145], [6.219, 0.589, 7.175], [2.446, 10.055, 9.085], [4.31, 4.075, 12.035], [6.899, 10.094, 10.25], [6.163, 3.412, 6.644], [1.375, 8.033, 5.64], [8.244, 9.149, 12.122], [6.759, 6.519, 10.271], [0.012, 8.026, 12.197], [8.824, 4.387, 7.462], [0.929, 6.94, 16.508], [6.428, 1.959, 12.344], [7.292, 1.156, 8.287], [0.697, 5.49, 11.457], [5.41, 6.345, 6.151], [4.168, 7.069, 10.034], [6.736, 7.254, 5.841], [10.468, 9.782, 10.347], [0.376, 8.959, 7.892], [8.032, 5.595, 8.142], [9.531, 3.603, 8.703], [0.558, 3.048, 8.725], [3.46, 4.846, 8.723], [6.916, 9.828, 6.44], [5.292, 3.029, 12.884], [6.477, 2.088, 10.713], [0.179, 8.973, 6.294], [4.008, 6.889, 5.457], [3.392, 2.081, 8.745], [5.607, 4.732, 5.827], [1.173, 3.93, 11.614], [7.649, 8.38, 6.632], [3.836, 6.4, 8.6], [9.908, 4.815, 6.322], [5.872, 1.86, 6.178], [9.821, 9.482, 11.847], [5.21, 6.528, 7.749], [1.357, 7.673, 9.997], [9.382, 1.833, 12.09], [7.77, 8.082, 8.243], [5.394, 6.859, 11.101], [9.349, 6.848, 10.088], [9.162, 8.438, 5.995], [3.307, 0.58, 8.122], [7.971, 6.794, 9.226], [10.043, 0.419, 12.61], [10.484, 3.032, 12.317], [0.934, 4.253, 6.216], [2.67, 3.968, 12.328], [4.21, 3.451, 9.009], [7.449, 1.09, 9.888], [6.146, 0.353, 12.64], [1.082, 9.15, 9.329], [6.707, 9.56, 11.782], [0.987, 2.714, 5.595], [4.482, 3.53, 10.558], [1.383, 4.032, 7.746], [1.86, 5.415, 5.583], [4.829, 0.07, 7.871], [1.255, 3.178, 10.165], [8.923, 1.488, 10.522], [2.594, 0.757, 6.667], [7.766, 3.491, 6.663], [7.977, 2.252, 12.841], [0.278, 0.039, 5.787], [2.464, 6.873, 6.053], [5.706, 8.274, 11.862], [0.528, 1.597, 7.976], [0.232, 6.964, 10.959], [1.073, 1.298, 6.446], [2.21, 3.183, 22.469], [9.634, 8.754, 20.797], [8.425, 5.147, 22.409], [2.381, 8.713, 26.123], [0.91, 8.716, 24.729], [10.108, 0.118, 22.788], [8.881, 8.724, 24.522], [2.383, 1.711, 26.122], [5.904, 10.404, 21.178], [7.702, 10.323, 19.355], [9.449, 4.712, 20.653], [1.235, 10.464, 26.543], [9.835, 6.771, 19.459], [2.382, 5.209, 26.12], [10.299, 3.462, 25.007], [6.855, 1.793, 20.73], [7.636, 5.215, 26.107], [3.68, 6.962, 26.492], [5.045, 6.964, 25.017], [0.589, 3.325, 21.093], [3.679, 10.462, 26.498], [2.214, 7.099, 22.545], [4.337, 5.164, 21.073], [4.638, 3.388, 22.947], [8.882, 1.714, 24.525], [6.88, 8.544, 17.609], [0.914, 5.212, 24.724], [5.043, 10.463, 25.019], [3.012, 5.218, 22.492], [4.433, 1.582, 21.222], [4.556, 8.84, 20.866], [9.944, 6.926, 22.717], [3.627, 8.717, 24.537], [9.94, 3.42, 22.847], [1.638, 9.081, 21.212], [4.686, 7.051, 22.891], [5.054, 3.403, 19.153], [6.157, 8.715, 24.723], [5.046, 3.462, 25.016], [8.196, 1.656, 19.031], [7.315, 3.424, 22.659], [6.159, 1.712, 24.73], [2.121, 1.134, 17.793], [10.3, 6.964, 25.005], [3.373, 8.812, 22.461], [8.932, 6.967, 26.475], [6.489, 10.461, 26.541], [7.634, 8.715, 26.108], [8.885, 5.216, 24.522], [8.37, 8.43, 19.047], [1.235, 3.464, 26.543], [8.93, 10.466, 26.485], [3.631, 1.71, 24.536], [4.946, 10.26, 22.949], [8.476, 8.566, 22.402], [7.52, 10.424, 22.449], [7.637, 1.712, 26.112], [10.297, 10.466, 25.01], [3.679, 3.459, 26.492], [5.726, 6.87, 21.189], [8.447, 1.769, 22.405], [6.159, 5.215, 24.722], [6.49, 3.467, 26.538], [1.238, 6.961, 26.538], [9.395, 2.028, 20.663], [8.93, 3.465, 26.478], [0.702, 7.212, 21.032], [3.631, 5.21, 24.536], [5.697, 3.498, 21.183], [0.913, 1.715, 24.727], [6.491, 6.965, 26.536], [3.28, 5.202, 17.717], [5.029, 6.839, 19.153], [1.004, 0.136, 21.698], [7.893, 3.735, 18.966], [2.441, 0.302, 22.794], [6.742, 1.907, 17.513], [9.737, 4.922, 17.49], [7.617, 6.399, 18.496], [6.117, 4.575, 16.777], [4.888, 10.354, 16.723], [3.477, 6.758, 18.339], [1.104, 3.499, 19.015], [1.19, 3.117, 16.23], [0.636, 9.338, 15.159], [1.38, 5.206, 21.236], [5.504, 3.173, 17.465], [9.699, 8.918, 17.609], [3.531, 7.844, 17.07], [6.179, 9.394, 16.194], [2.159, 7.161, 19.437], [9.838, 1.643, 17.799], [10.348, 8.173, 16.082], [1.319, 1.433, 20.645], [0.978, 2.342, 17.688], [4.218, 2.66, 16.534], [5.642, 8.29, 15.038], [8.852, 5.239, 18.862], [7.041, 8.417, 20.784], [6.87, 5.196, 20.959], [7.373, 6.887, 22.697], [7.377, 10.372, 15.51], [9.082, 7.503, 15.195], [4.909, 5.617, 12.081], [3.42, 1.869, 22.658]]}, "structure_after_r2SCAN": {"cell_angstrom": [10.5, 10.5, 32.0], "elements": "O O Si O Si O Si O O O O Si O Si O O Si O O O O O O Si O O O O Si O O O Si Si Si O O Si O O Si O Si O O Si Si O O Si O Si Si O Si Si O O O O O O O O O O O Si O O Si Si O O Hf Hf O O O Hf Hf O O O O Hf Hf O Hf O Hf Hf O O O O O O O Hf Hf O O O O O O O O O Hf Hf O O O Hf Hf O O Hf O Hf O O O O Hf O Hf Hf O Hf Hf O O O O O Hf O Hf O O O O Ge O O O O O O O Tc O O O O Tc O O Tc O O Tc O Tc O O Tc O O O O O O Ge", "tags": "000011001110110101010000001100001000010110110011101011110100011001001010111221221112122122212111212211112111122112121222212221112221122212121221111111111111111111111111111111111", "positions_angstrom": [[2.664, 7.051, 7.673], [5.564, 3.476, 8.145], [6.219, 0.589, 7.175], [2.446, 10.055, 9.085], [4.311, 4.08, 12.029], [6.878, 10.106, 10.248], [6.163, 3.412, 6.644], [1.375, 8.033, 5.64], [8.247, 9.156, 12.09], [6.758, 6.523, 10.266], [0.013, 8.03, 12.191], [8.824, 4.387, 7.462], [1.428, 7.601, 16.754], [6.437, 1.971, 12.33], [7.292, 1.156, 8.287], [0.698, 5.489, 11.447], [5.41, 6.345, 6.151], [4.162, 7.073, 10.034], [6.736, 7.254, 5.841], [10.476, 9.793, 10.34], [0.376, 8.959, 7.892], [8.032, 5.595, 8.142], [9.531, 3.603, 8.703], [0.558, 3.048, 8.725], [3.46, 4.846, 8.723], [6.916, 9.828, 6.44], [5.301, 3.035, 12.879], [6.487, 2.098, 10.707], [0.179, 8.973, 6.294], [4.008, 6.889, 5.457], [3.392, 2.081, 8.745], [5.607, 4.732, 5.827], [1.174, 3.931, 11.608], [7.649, 8.38, 6.632], [3.836, 6.4, 8.6], [9.908, 4.815, 6.322], [5.872, 1.86, 6.178], [9.824, 9.484, 11.825], [5.21, 6.528, 7.749], [1.354, 7.674, 9.992], [9.388, 1.827, 12.092], [7.77, 8.082, 8.243], [5.394, 6.865, 11.087], [9.344, 6.852, 10.089], [9.162, 8.438, 5.995], [3.307, 0.58, 8.122], [7.971, 6.794, 9.22], [10.044, 0.41, 12.619], [10.492, 3.026, 12.323], [0.934, 4.253, 6.216], [2.672, 3.971, 12.327], [4.21, 3.451, 9.009], [7.452, 1.09, 9.884], [6.164, 0.364, 12.648], [1.087, 9.152, 9.321], [6.705, 9.561, 11.775], [0.987, 2.714, 5.595], [4.479, 3.523, 10.561], [1.383, 4.032, 7.746], [1.86, 5.415, 5.583], [4.829, 0.07, 7.871], [1.253, 3.175, 10.167], [8.924, 1.478, 10.531], [2.594, 0.757, 6.667], [7.766, 3.491, 6.663], [7.982, 2.258, 12.843], [0.278, 0.039, 5.787], [2.464, 6.873, 6.053], [5.7, 8.279, 11.855], [0.528, 1.597, 7.976], [0.229, 6.965, 10.949], [1.073, 1.298, 6.446], [2.448, 3.506, 22.415], [9.934, 9.169, 20.797], [8.683, 5.494, 22.354], [2.599, 9.048, 26.083], [1.129, 9.051, 24.69], [10.352, 0.461, 22.772], [9.1, 9.059, 24.482], [2.601, 2.046, 26.082], [6.164, 10.774, 21.106], [7.79, 10.664, 19.406], [9.694, 5.017, 20.59], [1.454, 10.799, 26.504], [9.993, 7.141, 19.497], [2.6, 5.544, 26.08], [10.517, 3.797, 24.967], [7.108, 2.18, 20.695], [7.854, 5.549, 26.067], [3.898, 7.296, 26.453], [5.263, 7.298, 24.977], [0.835, 3.651, 21.03], [3.897, 10.797, 26.458], [2.455, 7.432, 22.509], [4.61, 5.509, 21.072], [4.866, 3.717, 22.914], [9.1, 2.048, 24.485], [7.398, 9.001, 17.368], [1.132, 5.546, 24.684], [5.261, 10.798, 24.98], [3.245, 5.547, 22.449], [4.688, 1.925, 21.176], [4.86, 9.172, 20.842], [10.177, 7.252, 22.662], [3.846, 9.052, 24.497], [10.177, 3.749, 22.799], [1.926, 9.409, 21.168], [4.926, 7.399, 22.858], [5.334, 3.83, 19.111], [6.376, 9.049, 24.684], [5.264, 3.797, 24.977], [8.437, 1.957, 19.002], [7.549, 3.783, 22.63], [6.378, 2.046, 24.69], [2.394, 1.377, 17.873], [10.519, 7.298, 24.966], [3.637, 9.152, 22.415], [9.151, 7.301, 26.435], [6.708, 10.796, 26.502], [7.853, 9.049, 26.069], [9.104, 5.55, 24.482], [8.594, 8.808, 18.995], [1.453, 3.798, 26.504], [9.149, 10.801, 26.445], [3.85, 2.045, 24.496], [5.178, 10.622, 22.91], [8.728, 8.896, 22.351], [7.761, 10.763, 22.386], [7.855, 2.047, 26.073], [10.515, 10.801, 24.97], [3.898, 3.794, 26.453], [5.984, 7.2, 21.162], [8.678, 2.121, 22.369], [6.378, 5.549, 24.683], [6.708, 3.802, 26.498], [1.456, 7.295, 26.498], [9.627, 2.348, 20.626], [9.148, 3.8, 26.438], [0.973, 7.56, 20.981], [3.85, 5.544, 24.497], [5.95, 3.853, 21.16], [1.132, 2.049, 24.688], [6.71, 7.3, 26.497], [3.61, 5.808, 17.41], [5.286, 7.167, 19.134], [1.226, 0.438, 21.648], [8.198, 4.054, 18.825], [2.673, 0.633, 22.746], [6.934, 2.175, 17.538], [10.054, 5.369, 17.514], [7.84, 6.76, 18.394], [6.384, 4.818, 16.651], [5.494, 10.683, 16.045], [3.768, 7.251, 18.256], [1.372, 3.798, 18.949], [1.467, 3.279, 16.198], [1.334, 10.159, 15.663], [1.622, 5.536, 21.197], [5.743, 3.486, 17.431], [10.133, 9.495, 17.87], [3.93, 8.533, 17.198], [6.92, 9.813, 15.817], [2.454, 7.476, 19.424], [10.092, 1.905, 17.799], [10.935, 8.914, 16.342], [1.539, 1.751, 20.614], [1.248, 2.57, 17.684], [4.405, 2.967, 16.587], [6.69, 8.663, 14.611], [9.059, 5.612, 18.822], [7.367, 8.674, 20.734], [7.159, 5.535, 20.872], [7.605, 7.205, 22.685], [8.161, 10.883, 15.403], [9.758, 8.376, 15.271], [4.918, 5.619, 12.073], [3.657, 2.188, 22.611]]}, "run_times": ["melt and quench of 2 cells with the learned potential PET-MAD, 64 runs (177 atoms): 2,318 to 9,558 s each on 4 vCPUs (AMD EPYC, Intel Xeon).", "r²SCAN relaxation, 124 runs (177 atoms): 171 to 2,116 s each on 16 vCPUs (AMD EPYC, Intel Xeon).", "HSE06 single point, 3 runs (177 atoms): 938 to 993 s each on 16 vCPUs (AMD EPYC)."]}